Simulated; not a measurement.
{"formula": "Sr2Pt3CuAl4", "space_group": "P-4m2", "property": "Bader charges", "method": {"name": "r²SCAN, with Bader's analysis of the density", "program": "our DFT code", "known_error": "In our tests on over 100 crystals, our DFT code's and VASP's mean charges of an element differed by 0.01 e in the median, and by about 0.3 e at most, in perchlorates, where our DFT code's match a calculation with all the electrons."}, "notes": ["Sites are numbered by element in the order of the structure's list, and are given only where an element's atoms differ by 0.05 e or more.", "A Bader charge is not an oxidation state: in a salt it's usually smaller, and in an alloy it also counts how the atoms share the space.", "Our own script averages the atoms' charges, and gives any maximum of the density on a bond between two like atoms of a non-metal or metalloid to those atoms.", "Electrons between the atoms, as in an electride, count as an atom's unless the density has a maximum there.", "The values leave out spin–orbit coupling."], "values": {"mean_charges_e": {"Sr": 1.4, "Pt": -2.85, "Cu": -0.94, "Al": 1.67}, "charges_of_unlike_sites_e": {"Pt1": -2.44, "Pt2": -3.05, "Al1": 1.76, "Al2": 1.76, "Al3": 1.58}, "mean_basin_volumes_Å3": {"Sr": 17.8, "Pt": 35.0, "Cu": 20.4, "Al": 8.8}}, "structure": {"cell": {"a": 4.385, "c": 10.192}, "sites": [["Sr", "2g", 0, 0.5, 0.2436], ["Pt", "1a", 0, 0, 0], ["Pt", "2g", 0, 0.5, 0.6301], ["Cu", "1b", 0.5, 0.5, 0], ["Al", "1c", 0.5, 0.5, 0.5], ["Al", "1d", 0, 0, 0.5], ["Al", "2g", 0, 0.5, 0.8818]], "relaxed_in": "r²SCAN", "starting_structure": "a calculated one from the Alexandria database"}, "ground_state": {"method": "r²SCAN", "program": "our DFT code", "energy_above_hull_meV_per_atom": 19, "magnetic_order": "none"}, "run_times": {"this_property": ["Our DFT code, r²SCAN single point with Bader charges (10 atoms, 432 k-points): 65 s on 4 vCPUs (AMD EPYC)."]}}